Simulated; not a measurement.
{"formula": "YPtGa", "space_group": "Pnma", "property": "Bader charges", "method": {"name": "r²SCAN, with Bader's analysis of the density", "program": "our DFT code", "known_error": "In our tests on over 100 crystals, our DFT code's and VASP's mean charges of an element differed by 0.01 e in the median, and by about 0.3 e at most, in perchlorates, where our DFT code's match a calculation with all the electrons."}, "notes": ["A Bader charge is not an oxidation state: in a salt it's usually smaller, and in an alloy it also counts how the atoms share the space.", "Our own script averages the atoms' charges, and gives any maximum of the density on a bond between two like atoms of a non-metal or metalloid to those atoms.", "Electrons between the atoms, as in an electride, count as an atom's unless the density has a maximum there.", "The values leave out spin–orbit coupling."], "caution": "The crystal's structure or ground state is in some doubt; see the notes after the results.", "structure": {"cell": {"a": 6.942, "b": 4.419, "c": 7.605}, "sites": [["Y", "4c", 0.0126, 0.25, 0.2008], ["Pt", "4c", 0.281, 0.25, 0.9052], ["Ga", "4c", 0.1761, 0.25, 0.5777]], "relaxed_in": "r²SCAN", "starting_structure": "a calculated one from the Materials Project"}, "values": {"mean_charges_e": {"Y": 1.76, "Pt": -1.82, "Ga": 0.07}, "mean_basin_volumes_Å3": {"Y": 14.9, "Pt": 27.2, "Ga": 16.2}}, "ground_state": {"method": "r²SCAN", "program": "our DFT code", "energy_above_hull_meV_per_atom": 0, "magnetic_order": "none"}, "notes_on_the_results": {"notes": ["The remaining notes are on the crystal's structure and ground state.", "Learned potentials relaxed some other structures of this formula and put them higher, and DFT didn't calculate them, so one may still be lower."]}, "run_times": {"this_property": ["Our DFT code, r²SCAN single point with Bader charges (12 atoms, 400 k-points): 12 s on 16 vCPUs (AMD EPYC)."]}}